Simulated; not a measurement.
{"formula": "Ag6MnF12", "space_group": "R-3", "property": "phonon spectrum", "method": {"name": "harmonic phonons by finite displacements in r²SCAN+U", "program": "The DFT code for the forces and phonopy 4.13 for the interpolation, with our own scripts for the force constants and sums", "known_error": "In our tests on crystals that r²SCAN makes magnetic metals, the highest optical frequency at Γ, without any longitudinal shift, was typically 4% from the measured one and at worst 19% (12 crystals), but it gave a stable ferromagnet (hcp Co) a large imaginary mode in two programs."}, "notes": ["The force constants are from frozen waves at 4 distinct wavevectors, on a superlattice that is at least 13 Å across.", "The k-mesh stands for a supercell 39 Å across, and not the 48 or more that we aim at in a metal, to keep within our limits on one calculation's memory and time. The softest waves were calculated again with more k-points.", "The electrons are smeared by 0.15 eV, which weakens any anomaly that comes from the Fermi surface.", "The sums over the modes are given whether or not the crystal survives to each temperature, and leave out anharmonicity, thermal expansion, the electrons' part and the spins' part.", "The k-points can move a metal's low modes far: in our tests a denser mesh raised one by half in one metal, and made a large imaginary one real in another.", "An instability that the Fermi surface causes between the calculated wavevectors could be missed, as could a weak one to a uniform strain.", "The Debye temperature is that of a Debye spectrum with the same mean frequency, and can lie far from the usual one, which rests on the sound waves.", "Wavevectors q are in the reciprocal axes of the conventional cell. After ≡ comes the shortest equivalent one.", "The remaining notes are on the crystal's structure and ground state.", "r²SCAN+U can choose the wrong magnetic order, or give one to a crystal that really has none."], "caution": "Some of these results are doubtful; see the notes after them.", "structure": {"cell": {"a": 10.016, "c": 9.534}, "sites": [["Ag", "18f", 0.0436, 0.2476, 0.6531], ["Mn", "3a", 0, 0, 0], ["F", "18f", 0.0224, 0.2342, 0.4001], ["F", "18f", 0.0562, 0.1707, 0.8917]], "relaxed_in": "r²SCAN+U (U = 1.7 eV on Mn)", "starting_structure": "a calculated one from the Alexandria database"}, "values": {"has_imaginary_modes": false, "highest_frequency_cm-1": 575, "optical_frequencies_at_gamma_cm-1": [45, 49, 49, 49, 61, 61, 64, 66, 66, 72, 72, 75, 81, 81, 104, 105, 114, 114, 126, 128, 128, 129, 129, 143, 161, 161, 167, 190, 201, 201, 209, 219, 219, 222, 222, 246, 263, 270, 270, 279, 296, 308, 308, 322, 322, 344, 344, 384, 461, 461, 492, 560, 563, 563], "frequencies_at_zone_boundary_cm-1": {"q = (1/2, 0, 1/2)": [26, 31, 37, 41, 43, 50, 55, 58, 62, 63, 65, 68, 73, 73, 76, 82, 89, 97, 98, 108, 113, 119, 123, 123, 133, 155, 156, 162, 162, 167, 189, 194, 204, 207, 210, 210, 216, 225, 243, 268, 270, 271, 278, 296, 298, 311, 321, 323, 355, 363, 373, 450, 461, 490, 560, 563, 574], "q = (0, 1/2, 1)": [26, 35, 40, 43, 43, 48, 49, 53, 60, 62, 70, 73, 75, 79, 80, 85, 92, 96, 103, 105, 117, 117, 124, 127, 138, 141, 158, 161, 162, 165, 188, 195, 198, 206, 207, 210, 219, 229, 232, 270, 271, 275, 278, 298, 305, 311, 322, 323, 353, 369, 372, 446, 455, 487, 562, 574, 575], "q = (0, 0, 3/2) ≡ (0, 1, 1/2)": [34, 38, 39, 39, 43, 43, 56, 56, 60, 64, 64, 66, 70, 77, 77, 97, 97, 100, 100, 100, 103, 123, 125, 125, 148, 148, 149, 165, 166, 166, 189, 189, 196, 206, 206, 214, 220, 222, 222, 270, 270, 278, 282, 301, 319, 319, 322, 322, 349, 349, 385, 446, 446, 483, 574, 574, 575]}, "dispersion_cm-1": {"(ζ, 0, 0)": {"ζ = 0": [0, 0, 0, 45, 49, 49, 49, 61, 61, 63, 66, 66, 72, 72, 75, 81, 81, 104, 105, 114, 114, 126, 128, 128, 129, 129, 143, 161, 161, 167, 190, 201, 201, 209, 219, 219, 222, 222, 246, 263, 270, 270, 279, 296, 308, 308, 322, 322, 344, 344, 384, 461, 461, 492, 560, 563, 563], "ζ = 3/4*": [29, 32, 34, 38, 46, 51, 53, 57, 61, 62, 70, 71, 72, 77, 82, 87, 92, 98, 102, 106, 112, 121, 125, 127, 137, 146, 156, 161, 163, 164, 189, 193, 198, 206, 207, 211, 218, 221, 233, 270, 271, 275, 281, 298, 308, 314, 322, 323, 353, 355, 381, 448, 453, 486, 568, 569, 574], "ζ = 3/2": [26, 35, 40, 43, 43, 48, 49, 53, 60, 62, 70, 73, 75, 79, 80, 85, 92, 96, 103, 105, 117, 117, 124, 127, 138, 141, 158, 161, 162, 165, 188, 195, 198, 206, 207, 210, 219, 229, 232, 270, 271, 275, 278, 298, 305, 311, 322, 323, 353, 369, 372, 446, 455, 487, 562, 574, 575]}, "(ζ, ζ, 0)": {"ζ = 0": [0, 0, 0, 45, 49, 49, 49, 61, 61, 63, 66, 66, 72, 72, 75, 81, 81, 104, 105, 114, 114, 126, 128, 128, 129, 129, 143, 161, 161, 167, 190, 201, 201, 209, 219, 219, 222, 222, 246, 263, 270, 270, 279, 296, 308, 308, 322, 322, 344, 344, 384, 461, 461, 492, 560, 563, 563], "ζ = 1/3*": [23, 26, 38, 40, 47, 51, 52, 55, 60, 64, 69, 70, 70, 78, 79, 83, 89, 98, 100, 113, 117, 121, 122, 126, 134, 142, 152, 161, 164, 170, 189, 198, 202, 206, 206, 210, 219, 224, 238, 269, 271, 273, 279, 297, 302, 308, 322, 323, 360, 364, 371, 450, 457, 488, 562, 571, 572], "ζ = 1/2": [26, 35, 40, 43, 43, 48, 49, 53, 60, 62, 70, 73, 75, 79, 80, 85, 92, 96, 103, 105, 117, 117, 124, 127, 138, 141, 158, 161, 162, 165, 188, 195, 198, 206, 207, 210, 219, 229, 232, 270, 271, 275, 278, 298, 305, 311, 322, 323, 353, 369, 372, 446, 455, 487, 562, 574, 575]}, "(0, 0, ζ)": {"ζ = 0": [0, 0, 0, 45, 49, 49, 49, 61, 61, 63, 66, 66, 72, 72, 75, 81, 81, 104, 105, 114, 114, 126, 128, 128, 129, 129, 143, 161, 161, 167, 190, 201, 201, 209, 219, 219, 222, 222, 246, 263, 270, 270, 279, 296, 308, 308, 322, 322, 344, 344, 384, 461, 461, 492, 560, 563, 563], "ζ = 3/4*": [26, 26, 38, 46, 46, 48, 54, 54, 57, 66, 66, 66, 77, 77, 85, 90, 90, 94, 108, 108, 108, 118, 123, 123, 143, 143, 152, 161, 161, 167, 187, 198, 198, 206, 206, 210, 222, 222, 231, 271, 271, 276, 281, 298, 312, 312, 323, 323, 348, 348, 385, 453, 453, 487, 568, 569, 569], "ζ = 3/2": [34, 38, 39, 39, 43, 43, 56, 56, 60, 64, 64, 66, 70, 77, 77, 97, 97, 100, 100, 100, 103, 123, 125, 125, 148, 148, 149, 165, 166, 166, 189, 189, 196, 206, 206, 214, 220, 222, 222, 270, 270, 278, 282, 301, 319, 319, 322, 322, 349, 349, 385, 446, 446, 483, 574, 574, 575]}}, "density_of_states": {"bin_width_cm-1": 40, "percent_of_modes": [6, 20, 13, 10, 8, 11, 7, 6, 6, 3, 0, 4, 2, 0, 5]}, "mean_frequency_cm-1": 201, "mean_frequency_by_element_cm-1": {"Ag": 101, "Mn": 363, "F": 237}, "debye_temperature_of_the_mean_frequency_K": 385, "widest_gap_cm-1": 68, "branch_groups": [{"branches": 30, "range_cm-1": [0, 170], "kinetic_energy_percent": {"Ag": 54, "F": 43}}, {"branches": 9, "range_cm-1": [186, 246], "kinetic_energy_percent": {"F": 95}}, {"branches": 4, "range_cm-1": [262, 284], "kinetic_energy_percent": {"F": 92}}, {"branches": 5, "range_cm-1": [296, 323], "kinetic_energy_percent": {"F": 77, "Mn": 14}}, {"branches": 3, "range_cm-1": [344, 385], "kinetic_energy_percent": {"F": 83, "Ag": 17}}, {"branches": 2, "range_cm-1": [446, 461], "kinetic_energy_percent": {"F": 100}}, {"branches": 1, "range_cm-1": [483, 492], "kinetic_energy_percent": {"F": 100}}, {"branches": 3, "range_cm-1": [560, 575], "kinetic_energy_percent": {"F": 53, "Mn": 47}}], "zero_point_energy_meV_per_atom": 37.3, "vibrational_free_energy_meV_per_atom": {"50 K": 36, "100 K": 31, "200 K": 10, "298 K": -20, "600 K": -156, "1000 K": -394}, "vibrational_entropy_J_per_K_mol_atoms": {"50 K": 5.7, "100 K": 13.6, "200 K": 25.7, "298 K": 34.3, "600 K": 50.8, "1000 K": 63.3}, "isochoric_heat_capacity_J_per_K_mol_atoms": {"50 K": 8.3, "100 K": 14.5, "200 K": 20.3, "298 K": 22.5, "600 K": 24.2, "1000 K": 24.7}, "isochoric_specific_heat_at_298_K_J_per_g_K": 0.459, "mean_on_site_force_constant_N_per_m": {"Ag": 99, "Mn": 571, "F": 83}, "rms_displacement_along_one_axis_at_298_K_Å": null, "rms_displacement_along_one_axis_at_0_K_Å": null, "rms_displacement_by_axis_at_298_K_Å": null}, "ground_state": {"method": "r²SCAN+U", "program": "dft", "energy_above_hull_meV_per_atom": 7, "magnetic_order": "ferromagnetic"}, "notes_on_the_results": {"notes": ["The zone's boundary is listed only where a wave doubles the cell. The softest mode there has 72% of its kinetic energy on Ag and 24% on F, and moves the atoms mostly perpendicular to c. F moves furthest.", "Every element moves unusually far, at least in one direction, so the interpolation may have made a sound branch too soft. So the displacements are unsettled and may be far off, and the sums at 50 to 200 K are less sure than the rest.", "It's calculated as a metal, without LO–TO splitting, so if the real crystal has a gap, the top of each band of modes may be too low.", "The forces are those of its calculated ferromagnetic order at 0 K.", "The dispersion's lines are in the reciprocal axes of the conventional cell, and run from Γ up to the wave that doubles the primitive cell. A point with * is interpolated, which is least sure for the lowest branches, and can make a real mode imaginary. Here the interpolation may well make the lowest modes too soft.", "The remaining notes are on the crystal's structure and ground state.", "The ground state's Fermi level lies about 0.3 eV below a gap of about 0.9 eV, with 2 holes between them for every 19 atoms.", "The crystal comes out as a metal with its U, which suits insulators: a U favours moments, and an order of charges or orbitals that would open a gap can be missed."]}, "run_times": {"this_property": ["r²SCAN+U single point, 123 runs (spin-polarised): from 28 s (19 atoms, 160 k-points) to 12 min (38 atoms, 216 k-points) on 16 vCPUs, summing to 7.1 h.", "phonopy, phonon spectrum and thermal properties from given force constants (19 atoms): 3 s on 4 vCPUs (AMD EPYC).", "phonopy, phonon density of states from given force constants (19 atoms): 3 s on 4 vCPUs (AMD EPYC).", "phonopy, phonon dispersion from given force constants (19 atoms): 2 s on 4 vCPUs (AMD EPYC).", "Together these used 114 vCPU-hours."]}}